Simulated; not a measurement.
{"formula": "Sr8Pd5Au", "space_group": "I-4", "property": "plasma frequency and Fermi velocity", "method": {"name": "r²SCAN", "program": "The DFT code and BoltzTraP2 26.3.1", "known_error": "In our tests on 28 metals, its plasma frequencies missed the measured ones by 13% in the median and were mostly too high, most of all in the magnets Fe and FeSn, at 1.7 and 2.6 times the measured."}, "notes": ["BoltzTraP2 interpolated the bands from 192 irreducible k-points. The sums over the Fermi surface are at 300 K, without spin–orbit coupling. The plasma frequency is Drude's, unscreened. All electrons are taken to have one mean free path λ, which isn't calculated. Correlations that make electrons heavier are left out."], "values": {"plasma_frequency_eV": 2.74, "rms_fermi_velocity_1e5_m_per_s": 4.63, "resistivity_times_mean_free_path_1e-16_ohm_m2": 31.9, "lowest_plasma_frequency_eV": 2.7, "highest_plasma_frequency_eV": 2.76, "resistivity_times_mean_free_path_along_best_axis_1e-16_ohm_m2": 31.4, "resistivity_times_mean_free_path_along_worst_axis_1e-16_ohm_m2": 33.0}, "structure": {"cell": {"a": 9.436, "c": 9.374}, "sites": [["Sr", "8g", 0.0638, 0.3128, 0.9375], ["Sr", "8g", 0.067, 0.1806, 0.3121], ["Pd", "2a", 0, 0, 0], ["Pd", "8g", 0.1279, 0.2488, 0.6247], ["Au", "2c", 0, 0.5, 0.25]], "relaxed_in": "r²SCAN", "starting_structure": "a calculated one from the Alexandria database"}, "ground_state": {"method": "r²SCAN", "program": "dft", "energy_above_hull_meV_per_atom": 52, "magnetic_order": "none"}, "notes_on_the_results": {"notes": ["The plasma frequency is 2.76 eV in the ab plane and 2.70 along c, with a root mean square of 2.74. On their own k-mesh, these sums have 0.40 states per eV and atom at the Fermi level.", "The resistivity times λ is 31.4 × 10⁻¹⁶ Ω m² in the ab plane and 33.0 along c, with a harmonic mean of 31.9."]}, "run_times": {"this_property": ["r²SCAN single point with band energies, 5 runs (14 atoms, 108 k-points): from 16 s (bands at 32 k-points) to 63 s (bands at 320 k-points) on 16 vCPUs (AMD EPYC), summing to 3.6 min.", "BoltzTraP2, band interpolation and Boltzmann transport, 3 runs (14 atoms, 7 bands): from 3 s (32 irreducible k-points) to 4 s (75 irreducible k-points) on 4 vCPUs (AMD EPYC), summing to 10 s.", "Together these used 59 vCPU-minutes."]}}